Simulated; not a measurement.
{"formula": "BaRuO4Cl", "space_group": "P-1", "property": "relaxed structure and formation energy", "method": {"name": "r²SCAN", "program": "dft", "known_error": "On oxides and halides in our tests, it missed measured formation enthalpies by 0.07 eV per atom and volumes by 1% on average. Its competing phases and elements may have used any of our builds. Put on one zero, their energies agreed within 0.13 meV per atom in nine of ten, but about one magnetic run in fifty ended in another state."}, "notes": ["A learned potential took the relaxation's first steps, and DFT finished it. No distortion of lower symmetry was looked for, except any that an order of spins or orbitals brings, so the crystal may be unstable against one.", "The hull is built from a list of measured and predicted phases of these elements, in the same method. Most of those were relaxed by a learned potential and then loosely by DFT, which in a few left the potential's cell as it was.", "In our tests the cohesive energies of 22 transition metals missed by 0.4 eV per atom on average, and a compound carries its elements' errors in proportion.", "A label such as O1 counts that element's sites, in the structure's order.", "The formation energy is relative to bcc Ba, hcp Ru, Cl₂ molecules and O₂ molecules.", "Our list of phases has no other structure of this formula, so none was compared.", "The calculation leaves out spin–orbit coupling, which is strong on Ru, and can change or remove the moments, and with them the order and any gap.", "r²SCAN can choose the wrong magnetic order, or give one to a crystal that really has none."], "caution": "Some of these results are doubtful; see the notes after them.", "values": {"formation_energy_eV_per_atom": -1.628, "energy_above_hull_meV_per_atom": 79, "cohesive_energy_eV_per_atom": 4.63, "band_gap_eV": 0.25, "gap_is_direct": true, "least_direct_gap_eV": 0.25, "density_g_per_cm3": 3.74, "volume_Å3_per_atom": 21.45, "magnetic_order": "ferromagnetic", "kind_of_order_is_decided_in_this_method": false, "net_moment_μB_per_formula_unit": 1.0, "dimensions_of_bonding": 3, "is_polar": false, "nearest_neighbours_Å": {"Ru–O": 1.7, "Ba–O": 2.76, "Ba–Cl": 3.06}, "neighbours": {"Ba": "6 O at 2.76 to 3.01 Å and 3 Cl (1 at 3.06, 1 at 3.16 and 1 at 3.17 Å)", "Ru": "4 O at 1.70 to 1.75 Å [RuO₄ tetrahedron, angles 102 to 119°]", "Cl": "3 Ba (1 at 3.06, 1 at 3.16 and 1 at 3.17 Å)", "O1 and O4": "1 Ru at 1.73 to 1.75 Å and 2 Ba at 2.78 to 3.01 Å", "O2 and O3": "1 Ru at 1.70 to 1.71 Å and 1 Ba at 2.76 to 2.80 Å"}, "shortest_distances_of_other_pairs_Å": {"Ba–Ru": 3.72}, "lowest_mixture_of_other_formulas": [{"formula": "BaRu2O6", "space_group": "P-31m", "share_of_atoms": 0.643, "formation_energy_eV_per_atom": -1.666, "structure_is_by_analogy": true}, {"formula": "BaCl2", "space_group": "Fm-3m", "share_of_atoms": 0.214, "formation_energy_eV_per_atom": -2.951, "structure_is_from": "the Materials Project"}, {"formula": "O2", "space_group": "C2/m", "share_of_atoms": 0.143, "formation_energy_eV_per_atom": -0.028, "structure_is_from": "the Materials Project"}], "energy_above_that_mixture_meV_per_atom": 79}, "structure": {"cell": {"a": 5.683, "b": 7.448, "c": 7.613, "alpha": 78.19, "beta": 72.61, "gamma": 82.78}, "sites": [["Ba", "2i", 0.2237, 0.3778, 0.2227], ["Ru", "2i", 0.4159, 0.7919, 0.333], ["Cl", "2i", 0.1989, 0.7206, 0.9052], ["O", "2i", 0.1765, 0.6491, 0.4589], ["O", "2i", 0.2881, 0, 0.2521], ["O", "2i", 0.3862, 0.215, 0.5349], ["O", "2i", 0.4346, 0.3207, 0.8522]], "relaxed_in": "r²SCAN", "before_relaxation": {"source": "a calculated one from the Alexandria database", "space_group": "C2/m", "cell": {"a": 11.129, "b": 8.306, "c": 7.579, "beta": 103.31}, "sites": [["Ba", "4i", 0.2099, 0, 0.1345], ["Ru", "4i", 0.3688, 0, 0.7439], ["Cl", "4i", 0.0349, 0, 0.7658], ["O", "4i", 0.3001, 0, 0.5132], ["O", "4i", 0.4709, 0, 0.2221], ["O", "8j", 0.1765, 0.3314, 0.1459]]}}, "notes_on_the_results": {"notes": ["The lowest orders that were compared lie within 1 meV per magnetic atom of each other, so in this method the crystal would order only below about 10 K, if at all, unless other pairs of spins couple more strongly.", "The crystal's relaxation began in space group C2/m with 14 atoms in the primitive cell, and didn't keep that symmetry.", "Through its 3 Cl and 6 O, Ba shares a face with 1 Ba, edges with 2 Ba and 1 Ru, and corners with 2 Ba and 4 Ru. Through its 4 O, Ru shares an edge with 1 Ba, and corners with 4 Ba.", "The BaCl₂ in the mixture lies 4 meV per atom below its usual form, which is in space group Pnma (COD 1528836).", "The magnetic order is undecided, since the lowest states are too close to rank with confidence.", "The gap depends on the order: in r²SCAN and on the same k-points, another state, with opposed spins and no net moment, has a gap that is 0.13 eV wider.", "The band gap is direct, at the zone-boundary point k = (0, 0.5, 0). Both edges of the gap belong to the majority spin. The valence bands are as high at a point near k = (0.33, 0.52, 0.05), to within 0.01 eV. Here k is in the reciprocal axes of the conventional cell.", "Without a U, the gap in r²SCAN of a compound with moments on an open d shell can be several times too narrow."]}, "run_times": {"relaxation_and_ground_state": ["The learned potential PET-MAD, first guess at the structure, which DFT may not use (14 atoms): 19 s on 4 vCPUs (Intel Xeon).", "r²SCAN single point, 2 runs (14 atoms): 17 s (84 k-points, light settings) and 20 s (30 k-points, spin-polarised) on 4 vCPUs (Intel Xeon).", "r²SCAN single point, 36 runs (spin-polarised): from 11 s (14 atoms, 84 k-points, light settings) to 2.7 min (28 atoms, 75 k-points) on 16 vCPUs (Intel Xeon), summing to 19 min.", "r²SCAN relaxation, 6 runs (spin-polarised): from 29 s (14 atoms, 60 k-points, 9 steps) to 1.7 min (28 atoms, 32 k-points, 12 steps) on 16 vCPUs (Intel Xeon), summing to 5.1 min.", "r²SCAN single point with band energies, 3 runs (14 atoms, 140 k-points, spin-polarised): from 21 s (bands at 15 k-points) to 50 s (bands at 47 k-points) on 16 vCPUs (Intel Xeon), summing to 1.9 min.", "Together these used 7.1 vCPU-hours."]}}